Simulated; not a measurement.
{"formula": "Pd2CuAs", "space_group": "Fm-3m", "property": "Bader charges", "method": {"name": "r²SCAN, with Bader's analysis of the density", "program": "our DFT code", "known_error": "In our tests on over 100 crystals, our DFT code's and VASP's mean charges of an element differed by 0.01 e in the median, and by about 0.3 e at most, in perchlorates, where our DFT code's match a calculation with all the electrons."}, "notes": ["A Bader charge is not an oxidation state: in a salt it's usually smaller, and in an alloy it also counts how the atoms share the space.", "Our own script averages the atoms' charges, and gives any maximum of the density on a bond between two like atoms of a non-metal or metalloid to those atoms.", "Electrons between the atoms, as in an electride, count as an atom's unless the density has a maximum there."], "structure": {"cell": {"a": 6.125}, "sites": [["Pd", "8c", 0.25, 0.25, 0.25], ["Cu", "4a", 0, 0, 0], ["As", "4b", 0.5, 0.5, 0.5]], "relaxed_in": "r²SCAN", "starting_structure": "a calculated one from the Alexandria database"}, "values": {"mean_charges_e": {"Pd": -0.17, "Cu": 0.29, "As": 0.06}, "mean_basin_volumes_Å3": {"Pd": 15.5, "Cu": 11.2, "As": 15.3}}, "ground_state": {"method": "r²SCAN", "program": "our DFT code", "energy_above_hull_meV_per_atom": 91, "magnetic_order": "none"}, "run_times": {"this_property": ["Our DFT code, r²SCAN single point with Bader charges (4 atoms, 15×15×15 k-mesh): 13 s on 4 vCPUs (Intel Xeon)."]}}